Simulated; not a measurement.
{"formula": "Zr3Cr2Ga6", "space_group": "Pmmn", "property": "magnetic ground state among collinear orders", "method": {"name": "r²SCAN", "program": "dft", "known_error": "On metals of V to Ni other than oxides and halides in our tests, it told rightly whether a magnet has a net moment or is an antiferromagnet in 82 of 96, made strong magnets' net moments 14% too large on average, and gave moments to 13 of 22 that have no magnetic order. Its competing phases and elements may have used one too. Put on one zero, their energies agreed within 0.13 meV per atom in nine of ten, but about one magnetic run in fifty ended in another state."}, "notes": ["The moments are spins alone, and a site's is that within a sphere whose radius is about 0.4 of its atom's shortest bond.", "r²SCAN puts the magnetic metals Cr, Fe and Co too low in energy beside many of their compounds, so one that has been made can seem unstable, most of all where that element is among its competing phases.", "r²SCAN can give a metal moments that are too large, or that the real one lacks, and can choose the wrong order."], "caution": "Some of these results are doubtful; see the notes after them.", "values": {"magnetic_order": "antiferromagnetic", "kind_of_order_is_decided_in_this_method": true, "net_moment_μB_per_formula_unit": 0.0, "site_moments_μB": {"Cr": [3.09, -3.09]}, "list_of_orders": [{"order": "the ground state's order (spins opposed in all of the Cr–Cr pairs at 2.78 Å, none at 4.38 Å and none at 7.77 Å)", "energy_meV_per_magnetic_atom": -208}, {"order": "spins opposed in all of the Cr–Cr pairs at 2.78 Å, none at 4.38 Å and all at 7.77 Å", "energy_meV_per_magnetic_atom": -174}, {"order": "spins opposed in all of the Cr–Cr pairs at 2.78 Å, half at 4.38 Å and none at 7.77 Å", "energy_meV_per_magnetic_atom": -160}, {"order": "spins opposed in all of the Cr–Cr pairs at 2.78 Å, half at 4.38 Å and all at 7.77 Å", "energy_meV_per_magnetic_atom": -131}, {"order": "parallel spins", "energy_meV_per_magnetic_atom": 0}]}, "structure": {"origin_choice": 2, "cell": {"a": 5.439, "b": 8.832, "c": 7.841}, "sites": [["Zr", "2a", 0.25, 0.25, 0.2369], ["Zr", "4e", 0.25, 0.5313, 0.6397], ["Cr", "4c", 0, 0, 0], ["Ga", "2a", 0.25, 0.25, 0.8739], ["Ga", "2b", 0.25, 0.75, 0.9165], ["Ga", "4e", 0.25, 0.5588, 0.2716], ["Ga", "4f", 0.0086, 0.25, 0.5538]], "relaxed_in": "r²SCAN", "starting_structure": "a calculated one from the Materials Project"}, "ground_state": {"method": "r²SCAN", "program": "dft", "energy_above_hull_meV_per_atom": 27}, "notes_on_the_results": {"notes": ["By their coarse meshes of k-points, the list's energies can be several meV off.", "Spins are opposed in all of the Cr–Cr pairs at 2.72 Å. The spins form alternating (100) layers, 2.7 Å apart.", "This is the lowest state found from 21 collinear starts. The list's distances and energies, per Cr, are from rougher runs with fewer k-points, on the structure relaxed from parallel spins. With the two compared states relaxed and with the full k-points, this state lies 238 meV per Cr below parallel spins. The list leaves out further states, from −81 up."]}}